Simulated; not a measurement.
{"material": "amorphous Si₀.₉Hf₀.₁O₁.₂₂N₀.₅₂ on GaN", "family": "amorphous insulators on GaN and silicon carbide", "design": {"channel": "GaN", "host": "Si", "guest": "Hf", "share": 0.1, "nitrogen": 0.3}, "what": "one periodic stack of amorphous Si₀.₉Hf₀.₁O₁.₂₂N₀.₅₂ and GaN(0001), with two interfaces", "formula": "Ga120Hf5H18N146O62Si41", "method": "Quenched from the melt with the learned potential PET-MAD, and partly relaxed in r²SCAN with the channel's inner planes held. The barriers use this stack's line-up, HSE06 edges for the channel, and dielectric-dependent PBE0 edges for the vibrating glass. The channel is two mirrored halves, whose backs are capped with hydrogen and face each other across a gap.", "check_against_measurements": {"summary": "Barriers for holes were compared with 18 photoemission values from three groups, mostly of simple oxides on GaN. A change of insulator within one group's values was 0.63 eV off, against 1.03 eV for predicting no change, but among the metal oxides alone it was hardly better than predicting no change. Barriers for electrons failed the same check (1.6 eV off, no better than no change), and oxynitrides, the interface's own dipole and the other properties are unchecked.", "properties": {"barrier for holes": {"bar": "missed, with an error in a change of 0.63 eV, where 0.5 was allowed and predicting no change gives 1.03", "least_change_taken_as_resolved": "0.65 eV"}}, "failed": {"barrier for electrons": "an error in a change of 1.63 eV, against a bar of 0.50 and 1.60 for predicting no change"}}, "known_limit": "Against 12 measured cases on GaN and SiC, ten of this method's conduction edges were within about 0.8 eV, as often high as low. MgO's was about 3 eV too low, and that of an oxide of Al and Ti 1.5 eV too high. So a change in the barrier for electrons between insulators was no better than predicting none.", "caveats": ["By our own rule, a cell is partly crystallised if its cations' strongest Bragg peak is over half a perfect crystal's. Glassy ones have 0.15 to 0.4 of it, and some lie between.", "The hybrid's gaps of these glasses can miss those of real films by about 2 eV either way. Silica's is 9.9 eV against a measured 8.9 (Afanas'ev and Stesmans, 2000), and MgO's barriers on GaN are 2.3 eV for holes and 0.1 for electrons, against a measured 1.2 and 2.8 (Supardan and colleagues, 2019)."], "against_photoemission": "This very pair wasn't compared. In the check's SiO₂ on GaN, the barrier for holes is within 0.1 eV of the median of 2 series of measurements (whose values span 1.2 eV). Nitrogen moves the valence edge, and this design may miss by another amount.", "quench_ps": 13.8, "partly_crystallised": false, "strongest_bragg_peak_of_the_cations": 0.159, "barriers_ev": {"electrons": null, "holes": null}, "r2scan_gap_at_one_k_point_ev": 0.181, "largest_force_left_ev_angstrom": 0.103, "structure_from_learned_potential": {"lattice_angstrom": [[9.567, 5.524, 0.0], [-9.567, 5.524, 0.0], [0.0, 0.0, 47.052]], "sites_fractional": [["Ga", 0.9866, 0.491, 0.5962], ["Ga", 0.1629, 0.8372, 0.5938], ["Ga", 0.9952, 0.0024, 0.5944], ["Ga", 0.1696, 0.3416, 0.5965], ["Ga", 0.3243, 0.6774, 0.5986], ["Ga", 0.3234, 0.1651, 0.5928], ["Ga", 0.4953, 0.5016, 0.5908], ["Ga", 0.6642, 0.8342, 0.5984], ["Ga", 0.4984, 0.0104, 0.5965], ["Ga", 0.6573, 0.334, 0.5935], ["Ga", 0.8382, 0.6661, 0.5973], ["Ga", 0.8314, 0.1629, 0.5964], ["N", 0.1539, 0.6632, 0.5835], ["N", 0.3297, 0.9997, 0.5807], ["N", 0.1582, 0.1728, 0.581], ["N", 0.3346, 0.5139, 0.5824], ["N", 0.4985, 0.8379, 0.5858], ["N", 0.4887, 0.3338, 0.5801], ["N", 0.6682, 0.6686, 0.5857], ["N", 0.8244, 0.9944, 0.5821], ["N", 0.6684, 0.1704, 0.5823], ["N", 0.8277, 0.4977, 0.5818], ["N", 0.9963, 0.8344, 0.5817], ["N", 0.9985, 0.3338, 0.5833], ["Ga", 0.1649, 0.6658, 0.5412], ["Ga", 0.3333, 0.9998, 0.54], ["Ga", 0.1652, 0.1677, 0.5403], ["Ga", 0.332, 0.5015, 0.5406], ["Ga", 0.4999, 0.8339, 0.5422], ["Ga", 0.4986, 0.3326, 0.5392], ["Ga", 0.6687, 0.6685, 0.5412], ["Ga", 0.8323, 0.9995, 0.5408], ["Ga", 0.6673, 0.1667, 0.541], ["Ga", 0.8333, 0.4999, 0.5406], ["Ga", 0.9998, 0.8336, 0.5405], ["Ga", 0.9998, 0.3332, 0.5413], ["N", 0.0, 0.5, 0.5275], ["N", 0.1667, 0.8333, 0.5275], ["N", 0.0, 0.0, 0.5275], ["N", 0.1667, 0.3333, 0.5275], ["N", 0.3333, 0.6667, 0.5275], ["N", 0.3333, 0.1667, 0.5275], ["N", 0.5, 0.5, 0.5275], ["N", 0.6667, 0.8333, 0.5275], ["N", 0.5, 0.0, 0.5275], ["N", 0.6667, 0.3333, 0.5275], ["N", 0.8333, 0.6667, 0.5275], ["N", 0.8333, 0.1667, 0.5275], ["Ga", 0.0, 0.5, 0.4859], ["Ga", 0.1667, 0.8333, 0.4859], ["Ga", 0.0, 0.0, 0.4859], ["Ga", 0.1667, 0.3333, 0.4859], ["Ga", 0.3333, 0.6667, 0.4859], ["Ga", 0.3333, 0.1667, 0.4859], ["Ga", 0.5, 0.5, 0.4859], ["Ga", 0.6667, 0.8333, 0.4859], ["Ga", 0.5, 0.0, 0.4859], ["Ga", 0.6667, 0.3333, 0.4859], ["Ga", 0.8333, 0.6667, 0.4859], ["Ga", 0.8333, 0.1667, 0.4859], ["N", 0.1667, 0.6667, 0.4723], ["N", 0.3333, 1.0, 0.4723], ["N", 0.1667, 0.1667, 0.4723], ["N", 0.3333, 0.5, 0.4723], ["N", 0.5, 0.8333, 0.4723], ["N", 0.5, 0.3333, 0.4723], ["N", 0.6667, 0.6667, 0.4723], ["N", 0.8333, 1.0, 0.4723], ["N", 0.6667, 0.1667, 0.4723], ["N", 0.8333, 0.5, 0.4723], ["N", 0.0, 0.8333, 0.4723], ["N", 1.0, 0.3333, 0.4723], ["Ga", 0.1667, 0.6667, 0.4307], ["Ga", 0.3333, 1.0, 0.4307], ["Ga", 0.1667, 0.1667, 0.4307], ["Ga", 0.3333, 0.5, 0.4307], ["Ga", 0.5, 0.8333, 0.4307], ["Ga", 0.5, 0.3333, 0.4307], ["Ga", 0.6667, 0.6667, 0.4307], ["Ga", 0.8333, 1.0, 0.4307], ["Ga", 0.6667, 0.1667, 0.4307], ["Ga", 0.8333, 0.5, 0.4307], ["Ga", 0.0, 0.8333, 0.4307], ["Ga", 1.0, 0.3333, 0.4307], ["N", 0.0, 0.5, 0.4171], ["N", 0.1667, 0.8333, 0.4171], ["N", 0.0, 0.0, 0.4171], ["N", 0.1667, 0.3333, 0.4171], ["N", 0.3333, 0.6667, 0.4171], ["N", 0.3333, 0.1667, 0.4171], ["N", 0.5, 0.5, 0.4171], ["N", 0.6667, 0.8333, 0.4171], ["N", 0.5, 0.0, 0.4171], ["N", 0.6667, 0.3333, 0.4171], ["N", 0.8333, 0.6667, 0.4171], ["N", 0.8333, 0.1667, 0.4171], ["Ga", 0.0, 0.5, 0.3755], ["Ga", 0.1667, 0.8333, 0.3755], ["Ga", 0.0, 0.0, 0.3755], ["Ga", 0.1667, 0.3333, 0.3755], ["Ga", 0.3333, 0.6667, 0.3755], ["Ga", 0.3333, 0.1667, 0.3755], ["Ga", 0.5, 0.5, 0.3755], ["Ga", 0.6667, 0.8333, 0.3755], ["Ga", 0.5, 0.0, 0.3755], ["Ga", 0.6667, 0.3333, 0.3755], ["Ga", 0.8333, 0.6667, 0.3755], ["Ga", 0.8333, 0.1667, 0.3755], ["N", 0.1667, 0.6667, 0.3619], ["N", 0.3333, 1.0, 0.3619], ["N", 0.1667, 0.1667, 0.3619], ["N", 0.3333, 0.5, 0.3619], ["N", 0.5, 0.8333, 0.3619], ["N", 0.5, 0.3333, 0.3619], ["N", 0.6667, 0.6667, 0.3619], ["N", 0.8333, 1.0, 0.3619], ["N", 0.6667, 0.1667, 0.3619], ["N", 0.8333, 0.5, 0.3619], ["N", 0.0, 0.8333, 0.3619], ["N", 1.0, 0.3333, 0.3619], ["H", 0.3333, 1.0, 0.3402], ["H", 0.1667, 0.1667, 0.3402], ["H", 0.3333, 0.5, 0.3402], ["H", 0.5, 0.8333, 0.3402], ["H", 0.6667, 0.6667, 0.3402], ["H", 0.6667, 0.1667, 0.3402], ["H", 0.8333, 0.5, 0.3402], ["H", 0.0, 0.8333, 0.3402], ["H", 1.0, 0.3333, 0.3402], ["Ga", 0.0032, 0.5115, 0.0014], ["Ga", 0.1623, 0.8162, 0.9944], ["Ga", 0.0045, 0.9983, 0.0003], ["Ga", 0.1739, 0.3358, 0.0009], ["Ga", 0.3483, 0.6596, 0.0022], ["Ga", 0.3368, 0.1583, 0.0], ["Ga", 0.5132, 0.4917, 0.0008], ["Ga", 0.68, 0.8301, 0.9988], ["Ga", 0.5056, 0.9891, 0.9995], ["Ga", 0.6642, 0.3225, 0.002], ["Ga", 0.8531, 0.6593, 0.9996], ["Ga", 0.8373, 0.1661, 0.9993], ["N", 0.1839, 0.6667, 0.0135], ["N", 0.3355, 0.9902, 0.0113], ["N", 0.171, 0.1635, 0.0127], ["N", 0.3448, 0.4943, 0.0151], ["N", 0.5121, 0.8275, 0.0141], ["N", 0.4982, 0.3214, 0.0151], ["N", 0.6815, 0.6636, 0.0116], ["N", 0.8422, 0.0019, 0.0133], ["N", 0.6671, 0.1569, 0.0144], ["N", 0.8277, 0.4866, 0.0162], ["N", 0.0089, 0.8376, 0.0132], ["N", 0.0047, 0.3377, 0.0119], ["Ga", 0.1694, 0.6681, 0.0549], ["Ga", 0.3334, 0.9979, 0.0539], ["Ga", 0.1674, 0.1659, 0.0551], ["Ga", 0.3347, 0.4994, 0.0559], ["Ga", 0.5018, 0.8331, 0.0554], ["Ga", 0.4996, 0.3317, 0.056], ["Ga", 0.669, 0.6667, 0.0544], ["Ga", 0.8344, 0.0005, 0.055], ["Ga", 0.6664, 0.1652, 0.0554], ["Ga", 0.8322, 0.4984, 0.0564], ["Ga", 0.0019, 0.8343, 0.0547], ["Ga", 1.0, 0.334, 0.0545], ["N", 0.0, 0.5, 0.0688], ["N", 0.1667, 0.8333, 0.0688], ["N", 0.0, 0.0, 0.0688], ["N", 0.1667, 0.3333, 0.0688], ["N", 0.3333, 0.6667, 0.0688], ["N", 0.3333, 0.1667, 0.0688], ["N", 0.5, 0.5, 0.0688], ["N", 0.6667, 0.8333, 0.0688], ["N", 0.5, 0.0, 0.0688], ["N", 0.6667, 0.3333, 0.0688], ["N", 0.8333, 0.6667, 0.0688], ["N", 0.8333, 0.1667, 0.0688], ["Ga", 0.0, 0.5, 0.1104], ["Ga", 0.1667, 0.8333, 0.1104], ["Ga", 0.0, 0.0, 0.1104], ["Ga", 0.1667, 0.3333, 0.1104], ["Ga", 0.3333, 0.6667, 0.1104], ["Ga", 0.3333, 0.1667, 0.1104], ["Ga", 0.5, 0.5, 0.1104], ["Ga", 0.6667, 0.8333, 0.1104], ["Ga", 0.5, 0.0, 0.1104], ["Ga", 0.6667, 0.3333, 0.1104], ["Ga", 0.8333, 0.6667, 0.1104], ["Ga", 0.8333, 0.1667, 0.1104], ["N", 0.1667, 0.6667, 0.124], ["N", 0.3333, 1.0, 0.124], ["N", 0.1667, 0.1667, 0.124], ["N", 0.3333, 0.5, 0.124], ["N", 0.5, 0.8333, 0.124], ["N", 0.5, 0.3333, 0.124], ["N", 0.6667, 0.6667, 0.124], ["N", 0.8333, 1.0, 0.124], ["N", 0.6667, 0.1667, 0.124], ["N", 0.8333, 0.5, 0.124], ["N", 0.0, 0.8333, 0.124], ["N", 1.0, 0.3333, 0.124], ["Ga", 0.1667, 0.6667, 0.1656], ["Ga", 0.3333, 1.0, 0.1656], ["Ga", 0.1667, 0.1667, 0.1656], ["Ga", 0.3333, 0.5, 0.1656], ["Ga", 0.5, 0.8333, 0.1656], ["Ga", 0.5, 0.3333, 0.1656], ["Ga", 0.6667, 0.6667, 0.1656], ["Ga", 0.8333, 1.0, 0.1656], ["Ga", 0.6667, 0.1667, 0.1656], ["Ga", 0.8333, 0.5, 0.1656], ["Ga", 0.0, 0.8333, 0.1656], ["Ga", 1.0, 0.3333, 0.1656], ["N", 0.0, 0.5, 0.1792], ["N", 0.1667, 0.8333, 0.1792], ["N", 0.0, 0.0, 0.1792], ["N", 0.1667, 0.3333, 0.1792], ["N", 0.3333, 0.6667, 0.1792], ["N", 0.3333, 0.1667, 0.1792], ["N", 0.5, 0.5, 0.1792], ["N", 0.6667, 0.8333, 0.1792], ["N", 0.5, 0.0, 0.1792], ["N", 0.6667, 0.3333, 0.1792], ["N", 0.8333, 0.6667, 0.1792], ["N", 0.8333, 0.1667, 0.1792], ["Ga", 0.0, 0.5, 0.2208], ["Ga", 0.1667, 0.8333, 0.2208], ["Ga", 0.0, 0.0, 0.2208], ["Ga", 0.1667, 0.3333, 0.2208], ["Ga", 0.3333, 0.6667, 0.2208], ["Ga", 0.3333, 0.1667, 0.2208], ["Ga", 0.5, 0.5, 0.2208], ["Ga", 0.6667, 0.8333, 0.2208], ["Ga", 0.5, 0.0, 0.2208], ["Ga", 0.6667, 0.3333, 0.2208], ["Ga", 0.8333, 0.6667, 0.2208], ["Ga", 0.8333, 0.1667, 0.2208], ["N", 0.1667, 0.6667, 0.2344], ["N", 0.3333, 1.0, 0.2344], ["N", 0.1667, 0.1667, 0.2344], ["N", 0.3333, 0.5, 0.2344], ["N", 0.5, 0.8333, 0.2344], ["N", 0.5, 0.3333, 0.2344], ["N", 0.6667, 0.6667, 0.2344], ["N", 0.8333, 1.0, 0.2344], ["N", 0.6667, 0.1667, 0.2344], ["N", 0.8333, 0.5, 0.2344], ["N", 0.0, 0.8333, 0.2344], ["N", 1.0, 0.3333, 0.2344], ["H", 0.3333, 1.0, 0.2561], ["H", 0.1667, 0.1667, 0.2561], ["H", 0.3333, 0.5, 0.2561], ["H", 0.5, 0.8333, 0.2561], ["H", 0.6667, 0.6667, 0.2561], ["H", 0.6667, 0.1667, 0.2561], ["H", 0.8333, 0.5, 0.2561], ["H", 0.0, 0.8333, 0.2561], ["H", 1.0, 0.3333, 0.2561], ["O", 0.9117, 0.4206, 0.9431], ["Si", 0.4331, 0.6014, 0.892], ["Si", 0.8466, 0.2662, 0.6571], ["O", 0.0463, 0.0346, 0.9559], ["O", 0.5411, 0.8002, 0.6902], ["O", 0.1269, 0.1689, 0.914], ["O", 0.5157, 0.3177, 0.911], ["O", 0.1592, 0.9582, 0.9153], ["O", 0.0209, 0.7185, 0.7836], ["N", 0.9215, 0.1699, 0.7405], ["O", 0.9857, 0.6677, 0.9158], ["O", 0.9184, 0.4258, 0.6398], ["Si", 0.294, 0.4236, 0.7091], ["N", 0.9853, 0.9784, 0.6345], ["Si", 0.602, 0.7298, 0.669], ["O", 0.0164, 0.5182, 0.8764], ["N", 0.6955, 0.8758, 0.7998], ["Si", 0.5831, 0.8971, 0.7199], ["N", 0.5818, 0.1681, 0.87], ["Si", 0.7374, 0.8413, 0.8314], ["Si", 0.32, 0.2213, 0.8034], ["O", 0.6896, 0.2222, 0.6653], ["N", 0.3965, 0.1566, 0.8264], ["Si", 0.6063, 0.7485, 0.775], ["O", 0.2642, 0.8942, 0.8091], ["Si", 0.9179, 0.5802, 0.8871], ["N", 0.5028, 0.4609, 0.9607], ["Si", 0.5663, 0.2339, 0.8373], ["Si", 0.8352, 0.6715, 0.7747], ["Si", 0.4019, 0.2496, 0.7381], ["O", 0.9221, 0.2753, 0.6869], ["Si", 0.3095, 0.1469, 0.6921], ["Si", 0.513, 0.3252, 0.9461], ["O", 0.1213, 0.2135, 0.8507], ["O", 0.6614, 0.2514, 0.8093], ["Hf", 0.8531, 0.9921, 0.7707], ["O", 0.2166, 0.4025, 0.6333], ["O", 0.4759, 0.6095, 0.6483], ["O", 0.9014, 0.8456, 0.7714], ["O", 0.8811, 0.3736, 0.7729], ["O", 0.4432, 0.208, 0.6717], ["Si", 0.3033, 0.5452, 0.651], ["O", 0.6728, 0.66, 0.6869], ["N", 0.8576, 0.6081, 0.7427], ["O", 0.662, 0.6351, 0.7695], ["O", 0.4848, 0.052, 0.633], ["N", 0.6594, 0.9654, 0.9108], ["N", 0.1604, 0.0753, 0.8083], ["Si", 0.2457, 0.3773, 0.8469], ["O", 0.4408, 0.8948, 0.7294], ["O", 0.1711, 0.8656, 0.6352], ["N", 0.364, 0.2856, 0.7702], ["Si", 0.584, 0.0704, 0.8991], ["N", 0.8831, 0.6693, 0.8614], ["O", 0.8845, 0.0275, 0.6853], ["Si", 0.2993, 0.0094, 0.9346], ["Si", 0.626, 0.3352, 0.8857], ["N", 0.3824, 0.718, 0.896], ["O", 0.2022, 0.66, 0.7764], ["Si", 0.0123, 0.5913, 0.9429], ["O", 0.0678, 0.6572, 0.6705], ["O", 0.6092, 0.6896, 0.8953], ["O", 0.1674, 0.6168, 0.9406], ["Si", 0.8576, 0.1341, 0.7072], ["O", 0.5598, 0.3601, 0.7288], ["Si", 0.9652, 0.8503, 0.8634], ["O", 0.2605, 0.4968, 0.684], ["Si", 0.0532, 0.5067, 0.8439], ["N", 0.7986, 0.1526, 0.9597], ["N", 0.3019, 0.2799, 0.7092], ["N", 0.9913, 0.652, 0.9742], ["O", 0.1643, 0.0279, 0.6783], ["O", 0.2638, 0.8852, 0.9569], ["O", 0.3675, 0.4823, 0.9169], ["Si", 0.3208, 0.9192, 0.7164], ["O", 0.6767, 0.6713, 0.8335], ["O", 0.6866, 0.8921, 0.8593], ["O", 0.0514, 0.4572, 0.7312], ["Si", 0.3689, 0.4859, 0.9507], ["Si", 0.0349, 0.9974, 0.9181], ["Hf", 0.7097, 0.5381, 0.714], ["Si", 0.8108, 0.3935, 0.8021], ["O", 0.4462, 0.6571, 0.7853], ["N", 0.8536, 0.1448, 0.6357], ["O", 0.1377, 0.9252, 0.8568], ["N", 0.2119, 0.3445, 0.9614], ["O", 0.4221, 0.0009, 0.9147], ["N", 0.6397, 0.3034, 0.9619], ["Si", 0.2361, 0.9991, 0.8283], ["Si", 0.9113, 0.5606, 0.6576], ["O", 0.8049, 0.4967, 0.6832], ["N", 0.3483, 0.0862, 0.7222], ["N", 0.8993, 0.8997, 0.8958], ["N", 0.7866, 0.5386, 0.8035], ["O", 0.1182, 0.6596, 0.8307], ["Si", 0.7392, 0.5662, 0.8374], ["Si", 0.7107, 0.8595, 0.892], ["O", 0.2675, 0.1338, 0.6293], ["O", 0.3619, 0.5174, 0.7355], ["O", 0.5281, 0.942, 0.9606], ["O", 0.1686, 0.8032, 0.726], ["Si", 0.0327, 0.0906, 0.8257], ["Hf", 0.0546, 0.6298, 0.7459], ["Si", 0.6867, 0.9861, 0.9482], ["O", 0.8798, 0.6439, 0.6337], ["O", 0.7061, 0.8526, 0.6433], ["Si", 0.2191, 0.7723, 0.6578], ["O", 0.774, 0.4515, 0.898], ["N", 0.3355, 0.1687, 0.952], ["O", 0.6048, 0.336, 0.6296], ["Hf", 0.3231, 0.4623, 0.7769], ["O", 0.3951, 0.6394, 0.9626], ["O", 0.6884, 0.0545, 0.7081], ["Si", 0.1423, 0.0026, 0.6447], ["Si", 0.865, 0.0079, 0.6511], ["Si", 0.1864, 0.1972, 0.9469], ["O", 0.3169, 0.8851, 0.6814], ["O", 0.6922, 0.2114, 0.9159], ["Si", 0.5502, 0.1996, 0.6498], ["O", 0.9107, 0.399, 0.828], ["O", 0.1671, 0.4603, 0.8387], ["O", 0.1225, 0.3673, 0.7751], ["O", 0.3227, 0.3653, 0.8169], ["N", 0.6594, 0.8569, 0.7458], ["Hf", 0.3583, 0.7697, 0.934], ["Si", 0.9895, 0.3337, 0.7552], ["Si", 0.1572, 0.7333, 0.8003], ["O", 0.9483, 0.128, 0.803], ["N", 0.2812, 0.68, 0.6389], ["Si", 0.7647, 0.2766, 0.9463], ["N", 0.9165, 0.9237, 0.8374], ["O", 0.3778, 0.4825, 0.8658], ["O", 0.7224, 0.87, 0.9601], ["N", 0.6258, 0.4015, 0.8518]]}, "structure_after_r2scan": {"lattice_angstrom": [[9.567, 5.524, 0.0], [-9.567, 5.524, 0.0], [0.0, 0.0, 47.052]], "sites_fractional": [["Ga", 0.9881, 0.4917, 0.5969], ["Ga", 0.1641, 0.8376, 0.5944], ["Ga", 0.9965, 0.0024, 0.5951], ["Ga", 0.1706, 0.3419, 0.5968], ["Ga", 0.3256, 0.6774, 0.599], ["Ga", 0.325, 0.1658, 0.5935], ["Ga", 0.4963, 0.5023, 0.5925], ["Ga", 0.6664, 0.8351, 0.5991], ["Ga", 0.4999, 0.0108, 0.5968], ["Ga", 0.6586, 0.3347, 0.5942], ["Ga", 0.8396, 0.666, 0.5978], ["Ga", 0.8332, 0.1636, 0.5968], ["N", 0.1554, 0.6644, 0.5836], ["N", 0.3308, 0.0002, 0.5809], ["N", 0.1596, 0.173, 0.5812], ["N", 0.3361, 0.5144, 0.5825], ["N", 0.5002, 0.8385, 0.5857], ["N", 0.4898, 0.3347, 0.5806], ["N", 0.6695, 0.6689, 0.5857], ["N", 0.8263, 0.9951, 0.5823], ["N", 0.67, 0.1714, 0.5824], ["N", 0.8288, 0.4978, 0.5819], ["N", 0.9976, 0.8346, 0.5819], ["N", 0.9998, 0.3347, 0.5833], ["Ga", 0.1648, 0.6659, 0.5415], ["Ga", 0.3334, 0.9998, 0.5403], ["Ga", 0.1653, 0.1678, 0.5407], ["Ga", 0.3327, 0.5017, 0.541], ["Ga", 0.5002, 0.8341, 0.5425], ["Ga", 0.4986, 0.3329, 0.5398], ["Ga", 0.6685, 0.6684, 0.5417], ["Ga", 0.8324, 0.9995, 0.5411], ["Ga", 0.6675, 0.1669, 0.5413], ["Ga", 0.8335, 0.4999, 0.5409], ["Ga", 0.9999, 0.8336, 0.5409], ["Ga", 0.0, 0.3334, 0.5416], ["N", 0.0, 0.5, 0.5275], ["N", 0.1667, 0.8333, 0.5275], ["N", 0.0, 0.0, 0.5275], ["N", 0.1667, 0.3333, 0.5275], ["N", 0.3333, 0.6667, 0.5275], ["N", 0.3333, 0.1667, 0.5275], ["N", 0.5, 0.5, 0.5275], ["N", 0.6667, 0.8333, 0.5275], ["N", 0.5, 0.0, 0.5275], ["N", 0.6667, 0.3333, 0.5275], ["N", 0.8333, 0.6667, 0.5275], ["N", 0.8333, 0.1667, 0.5275], ["Ga", 0.0, 0.5, 0.4859], ["Ga", 0.1667, 0.8333, 0.4859], ["Ga", 0.0, 0.0, 0.4859], ["Ga", 0.1667, 0.3333, 0.4859], ["Ga", 0.3333, 0.6667, 0.4859], ["Ga", 0.3333, 0.1667, 0.4859], ["Ga", 0.5, 0.5, 0.4859], ["Ga", 0.6667, 0.8333, 0.4859], ["Ga", 0.5, 0.0, 0.4859], ["Ga", 0.6667, 0.3333, 0.4859], ["Ga", 0.8333, 0.6667, 0.4859], ["Ga", 0.8333, 0.1667, 0.4859], ["N", 0.1667, 0.6667, 0.4723], ["N", 0.3333, 1.0, 0.4723], ["N", 0.1667, 0.1667, 0.4723], ["N", 0.3333, 0.5, 0.4723], ["N", 0.5, 0.8333, 0.4723], ["N", 0.5, 0.3333, 0.4723], ["N", 0.6667, 0.6667, 0.4723], ["N", 0.8333, 1.0, 0.4723], ["N", 0.6667, 0.1667, 0.4723], ["N", 0.8333, 0.5, 0.4723], ["N", 0.0, 0.8333, 0.4723], ["N", 1.0, 0.3333, 0.4723], ["Ga", 0.1667, 0.6667, 0.4307], ["Ga", 0.3333, 1.0, 0.4307], ["Ga", 0.1667, 0.1667, 0.4307], ["Ga", 0.3333, 0.5, 0.4307], ["Ga", 0.5, 0.8333, 0.4307], ["Ga", 0.5, 0.3333, 0.4307], ["Ga", 0.6667, 0.6667, 0.4307], ["Ga", 0.8333, 1.0, 0.4307], ["Ga", 0.6667, 0.1667, 0.4307], ["Ga", 0.8333, 0.5, 0.4307], ["Ga", 0.0, 0.8333, 0.4307], ["Ga", 1.0, 0.3333, 0.4307], ["N", 0.0, 0.5, 0.4171], ["N", 0.1667, 0.8333, 0.4171], ["N", 0.0, 0.0, 0.4171], ["N", 0.1667, 0.3333, 0.4171], ["N", 0.3333, 0.6667, 0.4171], ["N", 0.3333, 0.1667, 0.4171], ["N", 0.5, 0.5, 0.4171], ["N", 0.6667, 0.8333, 0.4171], ["N", 0.5, 0.0, 0.4171], ["N", 0.6667, 0.3333, 0.4171], ["N", 0.8333, 0.6667, 0.4171], ["N", 0.8333, 0.1667, 0.4171], ["Ga", 0.0, 0.5, 0.3755], ["Ga", 0.1667, 0.8333, 0.3755], ["Ga", 0.0, 0.0, 0.3755], ["Ga", 0.1667, 0.3333, 0.3755], ["Ga", 0.3333, 0.6667, 0.3755], ["Ga", 0.3333, 0.1667, 0.3755], ["Ga", 0.5, 0.5, 0.3755], ["Ga", 0.6667, 0.8333, 0.3755], ["Ga", 0.5, 0.0, 0.3755], ["Ga", 0.6667, 0.3333, 0.3755], ["Ga", 0.8333, 0.6667, 0.3755], ["Ga", 0.8333, 0.1667, 0.3755], ["N", 0.1667, 0.6667, 0.3619], ["N", 0.3333, 1.0, 0.3619], ["N", 0.1667, 0.1667, 0.3619], ["N", 0.3333, 0.5, 0.3619], ["N", 0.5, 0.8333, 0.3619], ["N", 0.5, 0.3333, 0.3619], ["N", 0.6667, 0.6667, 0.3619], ["N", 0.8333, 1.0, 0.3619], ["N", 0.6667, 0.1667, 0.3619], ["N", 0.8333, 0.5, 0.3619], ["N", 0.0, 0.8333, 0.3619], ["N", 1.0, 0.3333, 0.3619], ["H", 0.3333, 1.0, 0.3402], ["H", 0.1667, 0.1667, 0.3402], ["H", 0.3333, 0.5, 0.3402], ["H", 0.5, 0.8333, 0.3402], ["H", 0.6667, 0.6667, 0.3402], ["H", 0.6667, 0.1667, 0.3402], ["H", 0.8333, 0.5, 0.3402], ["H", 0.0, 0.8333, 0.3402], ["H", 1.0, 0.3333, 0.3402], ["Ga", 0.999, 0.5131, 0.0009], ["Ga", 0.157, 0.8176, 0.9944], ["Ga", 0.0013, 0.0008, 0.0001], ["Ga", 0.1706, 0.3375, 0.0011], ["Ga", 0.3445, 0.6617, 0.0021], ["Ga", 0.3331, 0.1604, 0.9996], ["Ga", 0.509, 0.4936, 0.0007], ["Ga", 0.6757, 0.8323, 0.9989], ["Ga", 0.502, 0.9914, 0.9995], ["Ga", 0.6599, 0.3241, 0.0021], ["Ga", 0.8491, 0.6612, 0.9996], ["Ga", 0.833, 0.1675, 0.9992], ["N", 0.18, 0.6682, 0.0134], ["N", 0.3326, 0.9929, 0.0114], ["N", 0.1682, 0.1655, 0.013], ["N", 0.3419, 0.4968, 0.0152], ["N", 0.5084, 0.8293, 0.0142], ["N", 0.4945, 0.3235, 0.0152], ["N", 0.6779, 0.6657, 0.0117], ["N", 0.8388, 0.0036, 0.0134], ["N", 0.6637, 0.1588, 0.0146], ["N", 0.8245, 0.4882, 0.0163], ["N", 0.0055, 0.84, 0.0134], ["N", 0.0012, 0.3393, 0.012], ["Ga", 0.169, 0.6682, 0.0548], ["Ga", 0.3331, 0.9986, 0.0537], ["Ga", 0.1672, 0.166, 0.0549], ["Ga", 0.3345, 0.4998, 0.0558], ["Ga", 0.5015, 0.8334, 0.0552], ["Ga", 0.499, 0.3317, 0.0558], ["Ga", 0.6689, 0.667, 0.0542], ["Ga", 0.8343, 0.0008, 0.0548], ["Ga", 0.6659, 0.1654, 0.0553], ["Ga", 0.8319, 0.4985, 0.0563], ["Ga", 0.0016, 0.8348, 0.0547], ["Ga", 0.9994, 0.3343, 0.0543], ["N", 0.0, 0.5, 0.0688], ["N", 0.1667, 0.8333, 0.0688], ["N", 0.0, 0.0, 0.0688], ["N", 0.1667, 0.3333, 0.0688], ["N", 0.3333, 0.6667, 0.0688], ["N", 0.3333, 0.1667, 0.0688], ["N", 0.5, 0.5, 0.0688], ["N", 0.6667, 0.8333, 0.0688], ["N", 0.5, 0.0, 0.0688], ["N", 0.6667, 0.3333, 0.0688], ["N", 0.8333, 0.6667, 0.0688], ["N", 0.8333, 0.1667, 0.0688], ["Ga", 0.0, 0.5, 0.1104], ["Ga", 0.1667, 0.8333, 0.1104], ["Ga", 0.0, 0.0, 0.1104], ["Ga", 0.1667, 0.3333, 0.1104], ["Ga", 0.3333, 0.6667, 0.1104], ["Ga", 0.3333, 0.1667, 0.1104], ["Ga", 0.5, 0.5, 0.1104], ["Ga", 0.6667, 0.8333, 0.1104], ["Ga", 0.5, 0.0, 0.1104], ["Ga", 0.6667, 0.3333, 0.1104], ["Ga", 0.8333, 0.6667, 0.1104], ["Ga", 0.8333, 0.1667, 0.1104], ["N", 0.1667, 0.6667, 0.124], ["N", 0.3333, 1.0, 0.124], ["N", 0.1667, 0.1667, 0.124], ["N", 0.3333, 0.5, 0.124], ["N", 0.5, 0.8333, 0.124], ["N", 0.5, 0.3333, 0.124], ["N", 0.6667, 0.6667, 0.124], ["N", 0.8333, 1.0, 0.124], ["N", 0.6667, 0.1667, 0.124], ["N", 0.8333, 0.5, 0.124], ["N", 0.0, 0.8333, 0.124], ["N", 1.0, 0.3333, 0.124], ["Ga", 0.1667, 0.6667, 0.1656], ["Ga", 0.3333, 1.0, 0.1656], ["Ga", 0.1667, 0.1667, 0.1656], ["Ga", 0.3333, 0.5, 0.1656], ["Ga", 0.5, 0.8333, 0.1656], ["Ga", 0.5, 0.3333, 0.1656], ["Ga", 0.6667, 0.6667, 0.1656], ["Ga", 0.8333, 1.0, 0.1656], ["Ga", 0.6667, 0.1667, 0.1656], ["Ga", 0.8333, 0.5, 0.1656], ["Ga", 0.0, 0.8333, 0.1656], ["Ga", 1.0, 0.3333, 0.1656], ["N", 0.0, 0.5, 0.1792], ["N", 0.1667, 0.8333, 0.1792], ["N", 0.0, 0.0, 0.1792], ["N", 0.1667, 0.3333, 0.1792], ["N", 0.3333, 0.6667, 0.1792], ["N", 0.3333, 0.1667, 0.1792], ["N", 0.5, 0.5, 0.1792], ["N", 0.6667, 0.8333, 0.1792], ["N", 0.5, 0.0, 0.1792], ["N", 0.6667, 0.3333, 0.1792], ["N", 0.8333, 0.6667, 0.1792], ["N", 0.8333, 0.1667, 0.1792], ["Ga", 0.0, 0.5, 0.2208], ["Ga", 0.1667, 0.8333, 0.2208], ["Ga", 0.0, 0.0, 0.2208], ["Ga", 0.1667, 0.3333, 0.2208], ["Ga", 0.3333, 0.6667, 0.2208], ["Ga", 0.3333, 0.1667, 0.2208], ["Ga", 0.5, 0.5, 0.2208], ["Ga", 0.6667, 0.8333, 0.2208], ["Ga", 0.5, 0.0, 0.2208], ["Ga", 0.6667, 0.3333, 0.2208], ["Ga", 0.8333, 0.6667, 0.2208], ["Ga", 0.8333, 0.1667, 0.2208], ["N", 0.1667, 0.6667, 0.2344], ["N", 0.3333, 1.0, 0.2344], ["N", 0.1667, 0.1667, 0.2344], ["N", 0.3333, 0.5, 0.2344], ["N", 0.5, 0.8333, 0.2344], ["N", 0.5, 0.3333, 0.2344], ["N", 0.6667, 0.6667, 0.2344], ["N", 0.8333, 1.0, 0.2344], ["N", 0.6667, 0.1667, 0.2344], ["N", 0.8333, 0.5, 0.2344], ["N", 0.0, 0.8333, 0.2344], ["N", 1.0, 0.3333, 0.2344], ["H", 0.3333, 1.0, 0.2561], ["H", 0.1667, 0.1667, 0.2561], ["H", 0.3333, 0.5, 0.2561], ["H", 0.5, 0.8333, 0.2561], ["H", 0.6667, 0.6667, 0.2561], ["H", 0.6667, 0.1667, 0.2561], ["H", 0.8333, 0.5, 0.2561], ["H", 0.0, 0.8333, 0.2561], ["H", 1.0, 0.3333, 0.2561], ["O", 0.903, 0.4214, 0.9446], ["Si", 0.4231, 0.6012, 0.8918], ["Si", 0.8496, 0.2675, 0.6574], ["O", 0.0385, 0.0387, 0.9566], ["O", 0.5415, 0.8004, 0.6892], ["O", 0.1182, 0.1703, 0.9143], ["O", 0.5081, 0.3196, 0.9111], ["O", 0.1489, 0.9587, 0.9162], ["O", 0.016, 0.7187, 0.7836], ["N", 0.9192, 0.1709, 0.7406], ["O", 0.978, 0.6672, 0.9159], ["O", 0.921, 0.4272, 0.6402], ["Si", 0.2973, 0.4228, 0.7092], ["N", 0.9886, 0.9801, 0.6351], ["Si", 0.6042, 0.7312, 0.6683], ["O", 0.0062, 0.5157, 0.8767], ["N", 0.6886, 0.8754, 0.7993], ["Si", 0.5842, 0.8968, 0.7193], ["N", 0.5759, 0.1713, 0.8703], ["Si", 0.7287, 0.8418, 0.8312], ["Si", 0.3124, 0.2196, 0.8037], ["O", 0.6931, 0.2244, 0.6656], ["N", 0.3875, 0.1568, 0.8275], ["Si", 0.6035, 0.7479, 0.7742], ["O", 0.256, 0.8938, 0.8107], ["Si", 0.9092, 0.58, 0.8871], ["N", 0.4964, 0.4628, 0.961], ["Si", 0.5583, 0.2352, 0.8373], ["Si", 0.8317, 0.6719, 0.7747], ["Si", 0.4043, 0.25, 0.739], ["O", 0.9252, 0.2758, 0.687], ["Si", 0.3124, 0.1456, 0.6929], ["Si", 0.5065, 0.3276, 0.946], ["O", 0.1126, 0.214, 0.8513], ["O", 0.6529, 0.252, 0.8093], ["Hf", 0.8499, 0.993, 0.7712], ["O", 0.2188, 0.4024, 0.6334], ["O", 0.4795, 0.612, 0.6469], ["O", 0.8964, 0.8458, 0.7727], ["O", 0.8752, 0.3725, 0.7733], ["O", 0.4458, 0.2052, 0.6724], ["Si", 0.3065, 0.546, 0.6509], ["O", 0.6757, 0.6616, 0.6859], ["N", 0.8575, 0.6107, 0.7426], ["O", 0.6588, 0.6338, 0.7688], ["O", 0.4887, 0.053, 0.6333], ["N", 0.6503, 0.9664, 0.9109], ["N", 0.152, 0.0756, 0.8091], ["Si", 0.2365, 0.3769, 0.8467], ["O", 0.4416, 0.8922, 0.7293], ["O", 0.1741, 0.867, 0.6355], ["N", 0.3603, 0.285, 0.7706], ["Si", 0.5757, 0.0719, 0.899], ["N", 0.874, 0.6704, 0.8619], ["O", 0.885, 0.0271, 0.6855], ["Si", 0.2908, 0.0107, 0.9348], ["Si", 0.6187, 0.338, 0.8856], ["N", 0.3697, 0.7153, 0.8966], ["O", 0.2, 0.6639, 0.7772], ["Si", 0.0042, 0.5921, 0.9431], ["O", 0.07, 0.6582, 0.6708], ["O", 0.5989, 0.6908, 0.8957], ["O", 0.1592, 0.6166, 0.9418], ["Si", 0.8572, 0.1344, 0.7074], ["O", 0.5623, 0.3621, 0.7299], ["Si", 0.9558, 0.8515, 0.8637], ["O", 0.2688, 0.4992, 0.6838], ["Si", 0.0429, 0.5046, 0.844], ["N", 0.789, 0.1526, 0.9601], ["N", 0.3051, 0.2795, 0.7094], ["N", 0.9855, 0.6547, 0.9745], ["O", 0.1669, 0.0272, 0.6789], ["O", 0.2554, 0.8882, 0.9575], ["O", 0.3602, 0.4825, 0.9169], ["Si", 0.3227, 0.919, 0.7168], ["O", 0.6693, 0.6723, 0.8335], ["O", 0.6751, 0.8909, 0.8591], ["O", 0.0452, 0.4581, 0.7313], ["Si", 0.363, 0.4884, 0.9505], ["Si", 0.025, 0.9989, 0.9182], ["Hf", 0.7092, 0.5399, 0.7145], ["Si", 0.8034, 0.3932, 0.8022], ["O", 0.444, 0.6564, 0.785], ["N", 0.8567, 0.1463, 0.636], ["O", 0.1289, 0.9278, 0.858], ["N", 0.2065, 0.3471, 0.9618], ["O", 0.413, 0.0023, 0.915], ["N", 0.6315, 0.3041, 0.9623], ["Si", 0.2269, 0.9996, 0.8292], ["Si", 0.913, 0.5615, 0.6583], ["O", 0.8064, 0.4976, 0.6838], ["N", 0.3509, 0.0858, 0.7231], ["N", 0.8884, 0.9004, 0.8964], ["N", 0.7815, 0.5392, 0.8037], ["O", 0.1066, 0.6576, 0.8311], ["Si", 0.7327, 0.5681, 0.8372], ["Si", 0.7009, 0.8604, 0.8917], ["O", 0.271, 0.1356, 0.6299], ["O", 0.3615, 0.5157, 0.7358], ["O", 0.5193, 0.9435, 0.9609], ["O", 0.1695, 0.8042, 0.726], ["Si", 0.0241, 0.0917, 0.8261], ["Hf", 0.0547, 0.6323, 0.7464], ["Si", 0.6771, 0.9868, 0.9481], ["O", 0.8831, 0.645, 0.634], ["O", 0.7092, 0.8548, 0.6429], ["Si", 0.2213, 0.773, 0.6582], ["O", 0.7655, 0.4522, 0.8987], ["N", 0.3282, 0.1705, 0.9527], ["O", 0.6059, 0.3369, 0.6302], ["Hf", 0.3184, 0.4622, 0.7772], ["O", 0.3883, 0.6416, 0.9626], ["O", 0.6881, 0.0547, 0.7073], ["Si", 0.1457, 0.0043, 0.6454], ["Si", 0.8678, 0.0095, 0.6514], ["Si", 0.1792, 0.1999, 0.9468], ["O", 0.3191, 0.8859, 0.6815], ["O", 0.6827, 0.2109, 0.9164], ["Si", 0.5529, 0.2, 0.6502], ["O", 0.9, 0.3955, 0.8285], ["O", 0.1584, 0.4605, 0.8387], ["O", 0.118, 0.3695, 0.7751], ["O", 0.3143, 0.3641, 0.817], ["N", 0.6597, 0.8568, 0.7451], ["Hf", 0.3485, 0.7699, 0.9337], ["Si", 0.9843, 0.3346, 0.7552], ["Si", 0.1506, 0.7343, 0.801], ["O", 0.9405, 0.1298, 0.8034], ["N", 0.2822, 0.68, 0.6391], ["Si", 0.7559, 0.2767, 0.9463], ["N", 0.907, 0.9257, 0.8381], ["O", 0.3679, 0.4823, 0.8658], ["O", 0.713, 0.8715, 0.9604], ["N", 0.6195, 0.4034, 0.8518]]}, "definitions": "The barrier for holes is the channel's valence edge less the insulator's, and that for electrons is the insulator's conduction edge less the channel's. By our own rule, the glass's valence edge passes over one filled level for every 20 anions, which in oxides usually puts it 0.2 to 0.7 eV under the highest, and with nitrogen can put it further. Its conduction edge passes over up to as many empty levels that are spread over fewer than ten atoms.", "notes_on_the_results": {"why_null": "Most of this design's stacks have no gap, so charge can cross their interfaces and pin the line-up. The mean barriers are left null, as are those of each stack with no gap."}, "run_times": ["r²SCAN and HSE06 on the channel's crystal (4 atoms): 11 s on 16 vCPUs (Intel Xeon).", "melt, quench and vibrations of the glass with PET-MAD, 6 runs (115 atoms): 2,999 to 3,177 s each on 4 vCPUs (AMD EPYC).", "r²SCAN relaxation of the glass in the DFT code, 6 runs (115 atoms): 207 to 799 s each on 16 vCPUs (Intel Xeon).", "levels of the glass in the DFT code, once with HSE06 and twice with dielectric-dependent PBE0, 6 runs (115 atoms): 169 to 432 s each on 16 vCPUs (AMD EPYC, Intel Xeon).", "melt and quench of the insulator on the channel with PET-MAD, 10 runs (302 atoms): 1,277 to 2,141 s each on 16 vCPUs (AMD EPYC).", "r²SCAN relaxation of the stack in the DFT code, 10 runs (392 atoms): 553 to 1,207 s each on 16 vCPUs (Intel Xeon)."]}